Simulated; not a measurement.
{"formula": "Cs4TlCe3Se8", "space_group": "R-3m", "property": "relaxed structure and formation energy", "method": {"name": "r²SCAN+rVV10", "program": "dft", "known_error": "On compounds with a large volume per atom in our tests, it missed measured formation enthalpies by 0.06 eV per atom and volumes by 1.7% on average. Its competing phases and elements may have used any of our builds. Put on one zero, their energies agreed within 0.13 meV per atom in nine of ten, but about one magnetic run in fifty ended in another state."}, "notes": ["A learned potential took the relaxation's first steps, and DFT finished it. No distortion of lower symmetry was looked for, except any that an order of spins or orbitals brings, so the crystal may be unstable against one.", "The hull is built from a list of measured and predicted phases of these elements, in the same method. Most of those were relaxed by a learned potential and then loosely by DFT, which in a few left the potential's cell as it was.", "Without spin–orbit coupling, which lowers free atoms of Tl, Pb, Bi and Po, the cohesive energy is too high.", "The states at the Fermi level are averaged over about 0.1 eV.", "A label such as Cs1 counts that element's sites, in the structure's order.", "The formation energy is relative to bcc Cs, hcp Tl, fcc Ce and trigonal Se.", "Our list of phases has no other structure of this formula, so none was compared.", "r²SCAN leaves the 4f electron of trivalent Ce at the Fermi level, which can make an insulator a metal. A partly filled 4f shell has several states in r²SCAN, and a calculation can end in one that is up to 0.1 eV per atom above the lowest.", "r²SCAN+rVV10 can give a metal moments that are too large, or that the real one lacks, and can choose the wrong order.", "The moment on Ce is the spin alone, without the orbital moment, which opposes the spin and is usually larger."], "caution": "Some of these results are doubtful; see the notes after them.", "structure": {"cell": {"a": 8.739, "c": 24.903}, "sites": [["Cs", "3a", 0, 0, 0], ["Cs", "9e", 0.5, 0, 0], ["Tl", "3b", 0, 0, 0.5], ["Ce", "9d", 0.5, 0, 0.5], ["Se", "6c", 0, 0, 0.2302], ["Se", "18h", 0.1613, 0.8387, 0.1032]], "relaxed_in": "r²SCAN+rVV10", "before_relaxation": {"source": "a calculated one from the Alexandria database", "space_group": "R-3m", "cell": {"a": 8.98, "c": 24.714}, "sites": [["Cs", "3a", 0, 0, 0], ["Cs", "9e", 0.5, 0, 0], ["Tl", "3b", 0, 0, 0.5], ["Ce", "9d", 0.5, 0, 0.5], ["Se", "6c", 0, 0, 0.2291], ["Se", "18h", 0.1519, 0.8481, 0.1052]]}}, "values": {"formation_energy_eV_per_atom": -1.689, "energy_above_hull_meV_per_atom": 39, "cohesive_energy_eV_per_atom": 4.2, "band_gap_eV": 0.0, "states_at_fermi_level_per_eV_per_atom": 1.11, "unenhanced_sommerfeld_coefficient_mJ_per_K2_per_mol_of_atoms": 2.63, "density_g_per_cm3": 5.41, "volume_Å3_per_atom": 34.31, "magnetic_order": "ferromagnetic", "kind_of_order_is_decided_in_this_method": false, "net_moment_μB_per_formula_unit": 2.25, "dimensions_of_bonding": 3, "is_polar": false, "nearest_neighbours_Å": {"Ce–Se": 2.94, "Tl–Se": 3.05, "Cs–Se": 3.54}, "neighbours": {"Cs1": "6 Se at 3.54 Å", "Cs2": "6 Se (2 at 3.60 and 4 at 3.63 Å)", "Tl": "6 Se at 3.05 Å [TlSe₆ octahedron, angles 84 to 96°]", "Ce": "6 Se (4 at 2.94 and 2 at 2.98 Å) [CeSe₆ octahedron, angles 85 to 95°]", "Se1": "3 Ce at 2.98 Å and 3 Cs at 3.60 Å", "Se2": "2 Ce at 2.94 Å, 1 Tl at 3.05 Å and 3 Cs (1 at 3.54 and 2 at 3.63 Å)"}, "lowest_mixture_of_other_formulas": [{"formula": "CsCeSe2", "space_group": "R-3m", "share_of_atoms": 0.75, "formation_energy_eV_per_atom": -2.023, "structure_is_by_analogy": true}, {"formula": "CsTlSe2", "space_group": "C2/c", "share_of_atoms": 0.25, "formation_energy_eV_per_atom": -0.842, "structure_is_from": "OQMD"}], "energy_above_that_mixture_meV_per_atom": 39}, "notes_on_the_results": {"notes": ["Through its 6 Se, Tl shares edges with 6 Ce. Through its 6 Se, Ce shares edges with 2 Tl and 4 Ce. That count leaves out Cs.", "The magnetic order is undecided, since the lowest states are too close to rank with confidence.", "Its Fermi level lies about 0.2 eV below a gap of about 0.5 eV, with 2 holes between them for every 16 atoms.", "Its bands and formation energy have no values with spin–orbit coupling, since the further runs for that didn't find the crystal's magnetic state again. Those runs have no gap, with the coupling or without it."]}, "run_times": {"relaxation_and_ground_state": ["The learned potential PET-MAD, first guess at the structure, which DFT may not use (16 atoms): 11 s on 4 vCPUs (AMD EPYC).", "r²SCAN+rVV10 single point (16 atoms, 16 k-points, spin-polarised): 3.9 min on 4 vCPUs (Intel Xeon).", "r²SCAN+rVV10 single point, 3 runs (spin-polarised): from 4.3 min (16 atoms, 432 k-points) to 17 min (32 atoms, 32 k-points, light settings) on 16 vCPUs (Intel Xeon), summing to 26 min.", "r²SCAN+rVV10 relaxation (16 atoms, 108 k-points, spin-polarised, 8 steps): 50 s on 16 vCPUs (Intel Xeon).", "r²SCAN+rVV10 single point (16 atoms, 4×4×4 k-mesh, light settings): 18 s on 4 vCPUs (Intel Xeon).", "r²SCAN+rVV10 single point, 5 runs (spin-polarised): from 10 s (16 atoms, 4×4×4 k-mesh, light settings) to 3.0 min (16 atoms, 8×8×8 k-mesh) on 16 vCPUs (Intel Xeon), summing to 6.6 min.", "r²SCAN+rVV10 single point with band energies, 3 runs (16 atoms, 8×8×8 k-mesh, spin-polarised): from 3.9 min (bands at 19 k-points) to 6.0 min (bands at 60 k-points) on 16 vCPUs (Intel Xeon), summing to 15 min.", "r²SCAN+rVV10 single point with density of states (16 atoms, 50 k-points, 400-point k-mesh for the density of states, spin-polarised): 2.7 min on 16 vCPUs (Intel Xeon).", "r²SCAN+rVV10+SOC single point with density of states (16 atoms, 50 k-points, 400-point k-mesh for the density of states): 15 min on 16 vCPUs (Intel Xeon).", "Together these used 18 vCPU-hours."]}}